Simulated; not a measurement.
{"molecule": "WH", "what": "How tungsten monohydride ionises, takes up an electron and breaks into ions, in the gas", "formula": "HW", "about": "Each species is calculated as one molecule in vacuum, in its lowest form found. Molecules are chosen to fill series, and some have never been made.", "series": ["The ions of MH, in the gas", "The ions of WX, in the gas", "The ions of WOₙH, in the gas", "The ions of WCpₙH, in the gas", "The ions of WHₙ, in the gas", "The ions of WHFₙ, in the gas", "The ions of WHClₙ, in the gas", "Ions by the loss of H from MH, in the gas", "Ions by the loss of X from WX, in the gas", "Ions by the loss of H from WOₙH, in the gas", "Ions by the loss of H from WCpₙH, in the gas", "Ions by the loss of H from WHₙ, in the gas", "Ions by the loss of H from WHFₙ, in the gas", "Ions by the loss of H from WHClₙ, in the gas"], "method": {"program": "PySCF 2.15.1, with density fitting. Our own code converges most of its orbitals, by direct minimisation, moves the atoms, and does some of its sums in a faster order.", "structures": "Relaxed in ωB97X-D3(BJ) and def2-TZVP (def2-SVP on C and H past 12 atoms), with core potentials beyond Kr, and with diffuse s and p functions for an anion. Differences of its forces gave the harmonic vibrations. Hirshfeld's charges and spins rest on spherical, spin-restricted Hartree–Fock atoms in their ground configurations, with fractional fillings.", "search": "A neutral's shapes, conformers and spins were searched with the learned potential OrbMol-v2, and then with DFT. Each ion was relaxed in its likely spins, first in def2-SVP, from the neutral's structure, from forms that the potential proposed and, with up to 8 atoms, from stretched and bent ones. It's the lowest form that any start reached, even if its bonds changed. Other isomers weren't searched for, and may lie lower.", "energies": "Differences of single points on those structures, with all electrons and scalar relativity (X2C), in x2c-TZVPPall with diffuse s, p and d functions (on H, x2c-TZVPall with a diffuse s). Each electronic state is the lowest found in ωB97X-D3(BJ), and the other methods start from it. Open shells are unrestricted, and so is a singlet where that was found to lower it. The main method is ωB97M-V, whose VV10 term is added after convergence, and B2GP-PLYP is a double hybrid. Each species has the spin that is lowest in ωB97M-V, unless all three other functionals put another lower. PBE0, and r²SCAN more so, tend to spread a hole or an extra electron too widely, which makes such ions too stable. An anion counts only if it holds its electron, in ωB97M-V and at its own structure, since the energy of one that doesn't depends on the basis.", "CCSD(T)": "On BHandHLYP's determinant of the same state, in x2c-QZVPPall with diffuse s to f functions (on H, x2c-TZVPPall with diffuse s and p). The empty orbitals are cut to the natural ones with fillings over about 10⁻⁴, and MP2 adds the rest. The valence is correlated, with the outer core of groups 1 to 12 and the filled d shell of groups 13 and 14. It isn't extrapolated to a complete basis.", "shared_terms": "Every method's value includes the same spin–orbit shift, from two-component X2C with Boettger's screening, in a split-valence basis, with 30% exact and 70% non-collinear Slater exchange, whose spin part is scaled where a transition metal's spin would otherwise change. In tests that scaling itself lowered a state by up to 0.14 eV (2% of an ionisation energy), and which states had it isn't recorded. The shift can also miss much of a degenerate level's lowering, which matters most in small radicals of heavy metals. Adiabatic values and thresholds are for 0 K, with the same unscaled zero-point energies. Vertical ones have none. An affinity is positive where the anion lies below the neutral."}, "checks_against_measurements": ["On 24 measured vertical ionisation energies of transition metals' compounds (d⁰ and d¹⁰ halides and oxides, metallocenes and two carbonyls), ωB97M-V is off by a mean of 0.22 eV (2.3%), which passes the limit of 5% that was set beforehand, as do its trends. It had no case like this one, so this counts as unchecked.", "On 23 measured adiabatic ionisation energies of transition metals' compounds (small oxides, carbonyls, Cp compounds and three monofluorides), ωB97M-V is off by a mean of 0.22 eV (2.9%), which passes the limit of 5% that was set beforehand, as do its trends. It had no case like this one, so this counts as unchecked.", "On 36 measured adiabatic electron affinities of transition metals' compounds (mostly oxides and carbonyls, with only two halides), ωB97M-V is off by a mean of 0.20 eV (9.8%), which passes the limit of 12% that was set beforehand, as do its trends. It had no case like this one, so this counts as unchecked.", "On 14 measured vertical detachment energies (two thirds of them of metal halides' closed-shell anions), ωB97M-V is off by a mean of 0.13 eV (2.7%), but that is too few to judge. It gave no value for 1 more. Its mean signed error is -2.0%, and its largest is 0.22 eV. Its differences between related molecules are 17% off, and 5 of the 5 that are clearly not zero have the right sign. The other methods' mean errors are PBE0-D3(BJ) 11.1% on 14, r²SCAN-D4 15.0% on 14, B2GP-PLYP-D3(BJ) 5.4% on 14, CCSD(T) 1.2% on 14.", "On 16 measured thresholds of dissociative ionisation (of halomethanes, three hydrides and three carbonyls), ωB97M-V is off by a mean of 0.25 eV (2.1%), which passes the limit of 3% that was set beforehand, as do its trends. It had no case like this one, so this counts as unchecked.", "Vertical affinities and the other thresholds have no check of their own."], "check_of_the_search": "120 of these molecules, of up to 25 atoms, were drawn at random and calculated again from other starts, with twice the search. Of 63 main-group ones, 59 kept their ionisation energies and adiabatic affinity within 0.05 eV (about 0.5% of an ionisation energy), and in 1 a value changed by over 0.2 eV or only one search found the ion. Of 57 with a transition metal, 54 kept their ionisation energies and adiabatic affinity within 0.05 eV (about 0.5% of an ionisation energy), and in none a value changed by over 0.2 eV or only one search found the ion.", "check_in_a_second_code": "Psi4 1.11 repeated ωB97M-V's single points for 56 small molecules drawn at random, from its own first guess and with no search for the electronic state. Of 99 adiabatic ionisation energies and affinities, 88 agree within 0.02 eV (about 0.2% of an ionisation energy, or 1% of an affinity), and 9 differ by over 0.1 eV. In 8 of those Psi4's total energies are the higher, as they would be if it stopped in a higher state. The median difference is 0.3 meV. ", "doubts": ["Some of these results are doubtful; see the notes after them."], "ionisation": {"vertical_ionisation_energy": {"eV": {"ωB97M-V": 7.93, "PBE0-D3(BJ)": 8.13, "r²SCAN-D4": 8.22, "B2GP-PLYP-D3(BJ)": 7.91, "CCSD(T)": 7.98}, "agreement": "They agree on its sign, and span 0.31 eV (4% of ωB97M-V's).", "of_which_eV": {"spin–orbit": -0.22}}, "adiabatic_ionisation_energy": {"eV": {"ωB97M-V": 7.92, "PBE0-D3(BJ)": 8.12, "r²SCAN-D4": 8.21, "B2GP-PLYP-D3(BJ)": 7.9, "CCSD(T)": 7.98}, "agreement": "They agree on its sign, and span 0.31 eV (4% of ωB97M-V's).", "of_which_eV": {"zero-point": 0.01, "spin–orbit": -0.23}}, "the_ion's_relaxation_from_the_neutral's_structure_in_ωB97M-V_eV": -0.01, "the_orbital_that_is_emptied_in_ωB97M-V": {"percent_on": {"W 5d": 93, "W 6s": 6}, "rms_radius_Å": 1.3, "without_that_electron_it_is_a": "quintet"}}, "attachment": {"vertical_electron_affinity": {"eV": {"ωB97M-V": 0.97, "PBE0-D3(BJ)": 0.73, "r²SCAN-D4": 0.74, "B2GP-PLYP-D3(BJ)": 0.83, "CCSD(T)": 1.0}, "agreement": "They agree on its sign, and span 0.27 eV (28% of ωB97M-V's).", "of_which_eV": {"spin–orbit": 0.18}}, "adiabatic_electron_affinity": {"eV": {"ωB97M-V": 0.99, "PBE0-D3(BJ)": 0.74, "r²SCAN-D4": 0.75, "B2GP-PLYP-D3(BJ)": 0.84, "CCSD(T)": 1.02}, "agreement": "They agree on its sign, and span 0.28 eV (28% of ωB97M-V's).", "of_which_eV": {"zero-point": 0.02, "spin–orbit": 0.19}}, "anion's_vertical_detachment_energy": {"eV": {"ωB97M-V": 1.0, "PBE0-D3(BJ)": 0.76, "r²SCAN-D4": 0.77, "B2GP-PLYP-D3(BJ)": 0.86, "CCSD(T)": 1.03}, "agreement": "They agree on its sign, and span 0.27 eV (27% of ωB97M-V's).", "of_which_eV": {"spin–orbit": 0.19}}, "the_ion's_relaxation_from_the_neutral's_structure_in_ωB97M-V_eV": 0.0, "the_extra_electron's_orbital_in_the_relaxed_anion_in_ωB97M-V": {"percent_on": {"W 6s": 64, "H 1s": 8, "W 5d": 6, "beyond the free atoms' filled and partly filled shells": 21}, "rms_radius_Å": 2.6, "without_that_electron_it_is_a": "sextet"}}, "breaking": {"a_threshold_is": "The least energy that an electron has to bring, for two parts at rest in their lowest forms. An ion can appear later than that, since no barrier or rate of breaking is calculated, and attachment happens only at the molecule's resonances, which aren't calculated either. A negative threshold means that the step gives out energy. To break a bond into neutrals or an ion pair, an electron usually has to excite the molecule first, which can take several eV more than the energy given. Only the breaks that are listed were calculated, and another, such as one within a ligand or the loss of H2 or HX, may need less.", "breaks": [{"parts": [{"species": "W", "name": "tungsten atom", "spins": {"W": "septet", "W⁺": "sextet", "W⁻": "sextet"}, "in_ωB97M-V_eV": {"adiabatic ionisation energy": 7.57, "adiabatic electron affinity": 1.06}}, {"species": "H", "name": "hydrogen atom", "spins": {"H": "doublet", "H⁺": "singlet", "H⁻": "singlet"}, "in_ωB97M-V_eV": {"adiabatic ionisation energy": 13.45, "adiabatic electron affinity": 0.76}}], "thresholds": [{"bond dissociation energy at 0 K": "WH → W + H", "eV": {"ωB97M-V": 2.87, "PBE0-D3(BJ)": 2.75, "r²SCAN-D4": 2.8, "B2GP-PLYP-D3(BJ)": 2.85, "CCSD(T)": 2.81}, "agreement": "They agree on its sign, and span 0.12 eV (4% of ωB97M-V's).", "of_which_eV": {"zero-point": -0.12, "spin–orbit": 0.04}}, {"dissociative ionisation": "e⁻ + WH → W⁺ + H + 2 e⁻", "eV": {"ωB97M-V": 10.45, "PBE0-D3(BJ)": 10.57, "r²SCAN-D4": 10.72, "B2GP-PLYP-D3(BJ)": 10.38, "CCSD(T)": 10.44}, "agreement": "They agree on its sign, and span 0.34 eV (3% of ωB97M-V's).", "of_which_eV": {"zero-point": -0.12, "spin–orbit": -0.26}, "dissociation_energy_of_WH⁺_into_these_in_ωB97M-V_eV": 2.53}, {"dissociative ionisation": "e⁻ + WH → W + H⁺ + 2 e⁻", "eV": {"ωB97M-V": 16.33, "PBE0-D3(BJ)": 16.39, "r²SCAN-D4": 16.41, "B2GP-PLYP-D3(BJ)": 16.43, "CCSD(T)": 16.41}, "agreement": "They agree on its sign, and span 0.10 eV (1% of ωB97M-V's).", "of_which_eV": {"zero-point": -0.12, "spin–orbit": 0.04}, "dissociation_energy_of_WH⁺_into_these_in_ωB97M-V_eV": 8.41}, {"dissociative attachment": "e⁻ + WH → W⁻ + H", "eV": {"ωB97M-V": 1.81, "PBE0-D3(BJ)": 1.99, "r²SCAN-D4": 2.11, "B2GP-PLYP-D3(BJ)": 1.84, "CCSD(T)": 1.71}, "agreement": "They agree on its sign, and span 0.40 eV (22% of ωB97M-V's).", "of_which_eV": {"zero-point": -0.12, "spin–orbit": 0.02}, "dissociation_energy_of_WH⁻_into_these_in_ωB97M-V_eV": 2.8}, {"dissociative attachment": "e⁻ + WH → W + H⁻", "eV": {"ωB97M-V": 2.11, "PBE0-D3(BJ)": 2.17, "r²SCAN-D4": 2.12, "B2GP-PLYP-D3(BJ)": 2.34, "CCSD(T)": 2.08}, "agreement": "They agree on its sign, and span 0.26 eV (12% of ωB97M-V's).", "of_which_eV": {"zero-point": -0.12, "spin–orbit": 0.04}, "dissociation_energy_of_WH⁻_into_these_in_ωB97M-V_eV": 3.1}, {"ion pair": "e⁻ + WH → W⁺ + H⁻ + e⁻", "eV": {"ωB97M-V": 9.68, "PBE0-D3(BJ)": 9.98, "r²SCAN-D4": 10.04, "B2GP-PLYP-D3(BJ)": 9.87, "CCSD(T)": 9.72}, "agreement": "They agree on its sign, and span 0.36 eV (4% of ωB97M-V's).", "of_which_eV": {"zero-point": -0.12, "spin–orbit": -0.26}}]}], "notes": ["In ωB97M-V the lowest dissociative ionisation here is e⁻ + WH → W⁺ + H + 2 e⁻, at 10.45 eV. It's the lowest in the other methods too.", "In ωB97M-V the lowest dissociative attachment here is e⁻ + WH → W⁻ + H, at 1.81 eV. It's the lowest in the other methods too."]}, "structures": [{"species": "WH", "spin": "sextet", "⟨S²⟩_in_ωB97M-V": 8.76, "spins_relaxed": ["doublet", "quartet", "sextet"], "starts_relaxed": {"by the learned potential": 30, "by DFT": 9}, "in_ωB97X-D3(BJ)": {"parts": [{"part": "W", "count": 1, "Hirshfeld_charge_e": 0.13, "Hirshfeld_spin": 4.95}, {"part": "H", "count": 1, "distances_Å": {"W–H": 1.721}, "Hirshfeld_charge_e": -0.13, "Hirshfeld_spin": 0.05}], "zero_point_energy_eV": 0.119, "harmonic_wavenumbers_cm⁻¹": "1917", "atoms_Å": "W 0.000 0.000 0.000; H 0.367 0.607 1.568"}}, {"species": "WH⁺", "spin": "quintet", "⟨S²⟩_in_ωB97M-V": 6.01, "spins_relaxed": ["singlet", "triplet", "quintet", "septet"], "starts_relaxed": {"by DFT": 10}, "in_ωB97X-D3(BJ)": {"parts": [{"part": "W", "count": 1, "Hirshfeld_charge_e": 1.02, "Hirshfeld_spin": 3.99}, {"part": "H", "count": 1, "distances_Å": {"W–H": 1.687}, "Hirshfeld_charge_e": -0.02, "Hirshfeld_spin": 0.01}], "zero_point_energy_eV": 0.127, "harmonic_wavenumbers_cm⁻¹": "2048", "atoms_Å": "W 0.000 0.000 0.000; H 0.398 0.568 1.538"}}, {"species": "WH⁻", "spin": "quintet", "⟨S²⟩_in_ωB97M-V": 6.2, "spins_relaxed": ["singlet", "triplet", "quintet", "septet"], "starts_relaxed": {"by DFT": 10}, "in_ωB97X-D3(BJ)": {"parts": [{"part": "W", "count": 1, "Hirshfeld_charge_e": -0.78, "Hirshfeld_spin": 3.98}, {"part": "H", "count": 1, "distances_Å": {"W–H": 1.776}, "Hirshfeld_charge_e": -0.22, "Hirshfeld_spin": 0.02}], "zero_point_energy_eV": 0.102, "harmonic_wavenumbers_cm⁻¹": "1642", "atoms_Å": "W 0.000 0.000 0.000; H 0.418 0.598 1.619"}}], "notes_on_the_results": {"doubts": ["The spin–orbit shift, which is only rough for a transition metal's ions, is 0.26 eV for e⁻ + WH → W⁺ + H⁻ + e⁻ (and over 0.1 eV for the vertical electron affinity, the adiabatic electron affinity, the anion's vertical detachment energy, the vertical ionisation energy, the adiabatic ionisation energy and 1 more threshold).", "In the reference determinant of B2GP-PLYP-D3(BJ), WH⁻ is a mixture of spins (⟨S²⟩ is 6.48, against 6.00 for a pure quintet), which makes B2GP-PLYP-D3(BJ) less sure.", "The quintet of W lies too close to its septet to be sure of its spin.", "In the reference determinant of B2GP-PLYP-D3(BJ), WH⁻ at the neutral's structure is a mixture of spins (⟨S²⟩ is 6.48, against 6.00 for a pure quintet), which makes B2GP-PLYP-D3(BJ) less sure."]}, "run_times": ["search over shapes, conformers and spins, with the learned potential OrbMol-v2 (2 atoms): 12 s on 4 vCPUs (AMD EPYC).", "ωB97X-D3(BJ) relaxations of a neutral species, with its vibrations, and its single points in four functionals and with spin–orbit coupling, and its ions at that structure, its Hartree–Fock orbitals and its dipole in small fields, in PySCF, 3 runs (1 to 2 atoms): 6 to 210 s each on 4 vCPUs (AMD EPYC).", "CCSD(T) in a quadruple-zeta basis, in PySCF, 9 runs (1 to 2 atoms): 4 to 96 s each on 4 vCPUs (AMD EPYC).", "ωB97X-D3(BJ) relaxations of a cation, with its vibrations, and its single points in four functionals and with spin–orbit coupling, in PySCF, 3 runs (1 to 2 atoms): 4 to 171 s each on 4 vCPUs (AMD EPYC, Intel Xeon).", "ωB97X-D3(BJ) relaxations of an anion, with its vibrations, and its single points in four functionals and with spin–orbit coupling, in PySCF, 3 runs (1 to 2 atoms): 4 to 168 s each on 4 vCPUs (AMD EPYC)."]}